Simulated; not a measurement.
{"reaction": "[InH3]2 → 2 InH3", "what": "Splitting the dimer of indium trihydride, in the gas", "about": "Each species is calculated as one uncharged molecule in vacuum, in its lowest form found, whatever its form in a real solid, liquid or vapour. Molecules are chosen to fill series, and some have never been made.", "series": ["Splitting the dimer of MH3, in the gas", "Splitting the dimer of InH2Z, in the gas", "Splitting the dimer of InZ3, in the gas"], "method": {"program": "The DFT code, in Gaussian basis sets, with all electrons and scalar relativity (X2C).", "structures": "Shapes, conformers and spins were searched with the learned potential OrbMol-v2. The lowest few of each spin were then relaxed in PBE0-D3(BJ), which also gave the harmonic vibrations. That used x2c-TZVPPall on C and H, and the energies' basis on other atoms.", "energies": "Single points on those structures, each with a search for lower electronic states, in x2c-TZVPPall (quadruple zeta from K on) with added diffuse functions, and with no counterpoise correction. Open shells are unrestricted, and so is a singlet where that lowers it. Each species has the spin that is lowest in ωB97M-V, which is the main method. ωB97M(2) is a double hybrid.", "CCSD(T)": "On restricted Hartree–Fock orbitals, in x2c-TZVPPall, plus MP2's change on going to x2c-QZVPPall with added diffuse functions. Hf to Hg instead have cc-pwCVTZ-PP and cc-pwCVQZ-PP, with core potentials. The valence is correlated, with any shells just under it, and the rest is frozen. It isn't extrapolated to a complete basis.", "thermal_terms": "An ideal gas at 1 bar, of rigid rotors with PBE0-D3(BJ)'s unscaled harmonic vibrations. The entropy of modes under about 100 cm⁻¹ is damped by Grimme's formula. Only one conformer counts, so entropies and free energies of floppy molecules are rough. All the methods share these terms, and the spin–orbit shift.", "charges_and_bond_orders": "Intrinsic charges and spin populations come from the DFT code's own form of intrinsic atomic orbitals, and bond orders are Wiberg–Mayer indices in similar orbitals.", "spin_orbit_coupling": "Its shift is that of self-consistent two-component PBE0, in a triple-zeta basis with spin–orbit core potentials on heavy atoms. A light degenerate radical has its first-order lowering instead, and a free F, Cl or Br atom has its hydride's shift plus that lowering (an atom's from the DFT code's built-in PBE atom)."}, "check_against_measurements": "This reaction counts as unchecked, as the check had too few cases like it. On 20 measured enthalpies of splitting dimers (halides of Li, Na, K, Al, Ga, In, Sn and Fe, and Al2Me6), ωB97M-V is off by a mean of 5 kJ/mol (3.1%), and passes the marks that were set beforehand.", "check_of_the_search": "Of 139 random reactions that were searched again, with 2.5 times the effort and other random starts, 0 of 263 species and 2 of 32 saddles came out over 4 kJ/mol lower. The largest fall in a barrier was 41 kJ/mol (13%). The reaction enthalpies moved by a mean of 0.1 kJ/mol (0.04%). That leaves out 1 whose repeat hadn't ended.", "products_less_reactants": {"enthalpy_at_298_K_kJ_per_mol": {"ωB97M-V": 91.5, "PBE0-D3(BJ)": 99.5, "r²SCAN-D4": 104.8, "ωB97M(2)": 97.9, "CCSD(T)": 97.3}, "agreement": "The 5 values agree on its sign. They span 13 kJ/mol, or 15% of ωB97M-V's.", "its_parts_kJ_per_mol": {"ωB97M-V electronic energy": 100.6, "spin–orbit shift": -0.4, "PBE0-D3(BJ) zero-point energy": -12.9, "heating to 298 K": 4.1}, "PBE0-D3(BJ)_entropy_at_298_K_J_per_mol_K": 137, "ωB97M-V_Gibbs_energy_at_1_bar_kJ_per_mol": {"298 K": 51, "500 K": 23, "700 K": -4}, "D3(BJ)_dispersion's_part_of_PBE0's_value_kJ_per_mol": 6.4}, "ceilings_on_the_rate": {"method": "A rough ceiling, as no path was searched: the equilibrium constant, times the rate at which the two products would rejoin if every collision of hard spheres 5 Å across did so, and at most kT/h. A barrier to rejoining, a change of spin or the need to line up makes the real rate lower, perhaps by powers of ten. It's the forward rate alone, in the high-pressure limit, so a small molecule at a reactor's pressure can be far slower, and a surface far faster. The rates aren't checked against measurements, and an error of 10 kJ/mol changes one 8-fold at 300 °C. The methods share their entropies, whose error can be tenfold too, and isn't in the spread.", "200 °C": {"log10_of_the_rate_per_s": {"ωB97M-V": 6.4, "PBE0-D3(BJ)": 5.6, "r²SCAN-D4": 5.0, "ωB97M(2)": 5.7, "CCSD(T)": 5.8}, "spread_across_methods_in_powers_of_ten": 1.5, "in_ωB97M-V": {"set_by": "the products' parting", "ΔH_kJ_per_mol": 90, "log10_of_the_prefactor_of_exp(−ΔH/RT)_per_s": 16.4}}, "300 °C": {"log10_of_the_rate_per_s": {"ωB97M-V": 8.1, "PBE0-D3(BJ)": 7.4, "r²SCAN-D4": 6.9, "ωB97M(2)": 7.6, "CCSD(T)": 7.6}, "spread_across_methods_in_powers_of_ten": 1.2, "in_ωB97M-V": {"set_by": "the products' parting", "ΔH_kJ_per_mol": 89, "log10_of_the_prefactor_of_exp(−ΔH/RT)_per_s": 16.3}}, "400 °C": {"log10_of_the_rate_per_s": {"ωB97M-V": 9.3, "PBE0-D3(BJ)": 8.7, "r²SCAN-D4": 8.3, "ωB97M(2)": 8.8, "CCSD(T)": 8.9}, "spread_across_methods_in_powers_of_ten": 1.0, "in_ωB97M-V": {"set_by": "the products' parting", "ΔH_kJ_per_mol": 88, "log10_of_the_prefactor_of_exp(−ΔH/RT)_per_s": 16.2}}}, "species": [{"species": "[InH3]2", "name": "indium trihydride dimer", "formula": "H6In2", "spin": "singlet", "starts_relaxed": {"by the learned potential": 40, "by DFT, until clearly higher": 3}, "in_PBE0-D3(BJ)": {"bonds_to_the_centre": [{"ligand": "H", "count": 4, "distances_Å": {"In–H": 1.706}, "bond_order": 0.95, "relaxed_force_constant_N_per_m": 202, "ligand's_intrinsic_charge_e": -0.16}, {"ligand": "H", "count": 2, "binds": "bridging", "distances_Å": {"In–H": [1.943, 1.943]}, "sum_of_those_bonds'_orders": 0.92, "ligand's_intrinsic_charge_e": -0.18}], "angles_degrees": {"H–In–H": [82, 107, 134]}, "distance_between_the_centres_Å": 2.942, "bond_order_between_the_centres": 0.36, "centre's_charge_e": {"intrinsic": 0.5, "Bader": 1.11}, "dipole_moment_D": 0.0, "highest_filled_level_eV": -8.41, "orbital_gap_eV": 7.06, "zero_point_energy_kJ_per_mol": 99.9, "entropy_at_298_K_J_per_mol_K": 321, "strongest_harmonic_infrared_bands_[cm⁻¹,km/mol]": [[523, 595], [658, 147], [1102, 274], [1219, 1172], [1877, 434]], "atoms_Å": "In 0.000 0.000 0.000; H 0.384 0.729 1.494; H -1.320 -1.382 0.349; H 0.935 -0.514 -1.331; In -2.882 -0.468 -0.359; H -3.820 0.044 0.971; H -1.563 0.915 -0.706; H -3.265 -1.194 -1.855"}}, {"species": "InH3", "name": "indium trihydride", "formula": "H3In", "spin": "singlet", "starts_relaxed": {"by the learned potential": 16, "by DFT, until clearly higher": 3}, "in_PBE0-D3(BJ)": {"bonds_to_the_centre": [{"ligand": "H", "count": 3, "distances_Å": {"In–H": 1.725}, "bond_order": 0.94, "relaxed_force_constant_N_per_m": 189, "ligand's_intrinsic_charge_e": -0.18}], "angles_degrees": {"H–In–H": [120]}, "centre's_charge_e": {"intrinsic": 0.55, "Bader": 1.1}, "dipole_moment_D": 0.0, "highest_filled_level_eV": -8.17, "orbital_gap_eV": 6.27, "zero_point_energy_kJ_per_mol": 43.5, "entropy_at_298_K_J_per_mol_K": 229, "strongest_harmonic_infrared_bands_[cm⁻¹,km/mol]": [[603, 333], [622, 185], [1812, 604]], "atoms_Å": "In 0.000 0.000 0.000; H -1.164 -0.651 -1.095; H 1.631 -0.562 -0.040; H -0.467 1.212 1.135"}}], "notes_on_the_results": {"remarks": ["The dimer is bridged by 2 H."]}, "run_times": ["search over shapes, conformers and spins, with the learned potential OrbMol-v2, 2 runs (4 to 8 atoms): 14 to 65 s each on 4 vCPUs (AMD EPYC).", "PBE0-D3(BJ) relaxations and vibrations, in the DFT code, 2 runs (4 to 8 atoms): 63 to 338 s each on 4 vCPUs (AMD EPYC).", "single points in four functionals, with PBE0's charges and bond orders, in the DFT code, 2 runs (4 to 8 atoms): 23 to 81 s each on 4 vCPUs (AMD EPYC).", "PBE0 single points without and with spin–orbit coupling, in the DFT code, 2 runs (4 to 8 atoms): 5 to 8 s each on 4 vCPUs (AMD EPYC).", "CCSD(T) in a triple-zeta basis, and MP2 in a quadruple-zeta one, in the DFT code (8 atoms): 29 s on 8 vCPUs (AMD EPYC).", "CCSD(T) in a triple-zeta basis, and MP2 in a quadruple-zeta one, in the DFT code (4 atoms): 9 s on 4 vCPUs (AMD EPYC)."]}